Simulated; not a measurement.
{"formula": "Mg2IrAu", "space_group": "P4/mmm", "property": "relaxed structure and formation energy", "method": {"name": "r²SCAN", "program": "dft", "known_error": "On alloys and other crystals with few anions or none in our tests, it missed measured formation enthalpies by 0.05 eV per atom and volumes by 1.5% on average. Its competing phases and elements may have used any of our builds. Put on one zero, their energies agreed within 0.13 meV per atom in nine of ten, but about one magnetic run in fifty ended in another state."}, "notes": ["A learned potential took the relaxation's first steps, and DFT finished it. No distortion of lower symmetry was looked for, except any that an order of spins or orbitals brings, so the crystal may be unstable against one.", "The values with spin–orbit coupling rest on a further run, with no atom moved. All the others leave it out.", "The hull is built from a list of measured and predicted phases of these elements, in the same method. Most of those were relaxed by a learned potential and then loosely by DFT, which in a few left the potential's cell as it was.", "In our tests the cohesive energies of 22 transition metals missed by 0.4 eV per atom on average, and a compound carries its elements' errors in proportion.", "The states at the Fermi level are averaged over about 0.1 eV.", "The formation energy is relative to hcp Mg, fcc Ir and fcc Au."], "values": {"formation_energy_eV_per_atom": -0.485, "energy_above_hull_meV_per_atom": 22, "cohesive_energy_eV_per_atom": 3.98, "band_gap_eV": 0.0, "states_at_fermi_level_per_eV_per_atom": 0.31, "unenhanced_sommerfeld_coefficient_mJ_per_K2_per_mol_of_atoms": 0.73, "density_g_per_cm3": 11.51, "volume_Å3_per_atom": 15.79, "magnetic_order": "none", "formation_energy_with_spin_orbit_eV_per_atom": -0.481, "band_gap_with_spin_orbit_eV": 0.0, "states_at_fermi_level_with_spin_orbit_per_eV_per_atom": 0.3, "dimensions_of_bonding": 3, "is_polar": false, "nearest_neighbours_Å": {"Mg–Au": 2.74, "Mg–Ir": 2.74}, "neighbours": {"Mg": "4 Ir at 2.74 Å, 4 Au at 2.74 Å and 4 Mg at 3.13 Å", "Ir": "8 Mg at 2.74 Å and 4 Au at 3.13 Å", "Au": "8 Mg at 2.74 Å and 4 Ir at 3.13 Å"}, "shortest_distances_of_other_pairs_Å": {"Ir–Ir": 3.23, "Au–Au": 3.23}, "lowest_mixture_of_other_formulas": [{"formula": "MgAu", "space_group": "Pm-3m", "share_of_atoms": 0.5, "formation_energy_eV_per_atom": -0.61, "structure_is_from": "the Materials Project"}, {"formula": "MgIr", "space_group": "Cmce", "share_of_atoms": 0.5, "formation_energy_eV_per_atom": -0.401, "structure_is_from": "the Materials Project"}], "energy_above_that_mixture_meV_per_atom": 20}, "structure": {"cell": {"a": 4.422, "c": 3.23}, "sites": [["Mg", "2e", 0, 0.5, 0.5], ["Ir", "1a", 0, 0, 0], ["Au", "1c", 0.5, 0.5, 0]], "relaxed_in": "r²SCAN", "before_relaxation": {"source": "a calculated one from the Alexandria database", "space_group": "P4/mmm", "cell": {"a": 4.486, "c": 3.237}, "sites": [["Mg", "2e", 0, 0.5, 0.5], ["Ir", "1a", 0, 0, 0], ["Au", "1c", 0.5, 0.5, 0]]}}, "notes_on_the_results": {"notes": ["The crystal lies 22 meV per atom above another structure of this formula, one from Alexandria in space group P4/mmm too but with its atoms arranged differently. That structure has a formation energy of −0.508 eV per atom and 15.9 Å³ per atom, and is listed with 4 atoms in its primitive cell. On its own mesh of k-points, that structure's gap is zero in r²SCAN.", "No lower state came from starting with parallel spins."]}, "run_times": {"relaxation_and_ground_state": ["The learned potential PET-MAD, first guess at the structure, which DFT may not use (4 atoms): 13 s on 4 vCPUs (Intel Xeon).", "r²SCAN single point, 4 runs (4 atoms): from 5 s (504 k-points, light settings) to 7 s (504 k-points, spin-polarised, light settings) on 4 vCPUs (AMD EPYC), summing to 23 s.", "r²SCAN relaxation (4 atoms, 588 k-points, 5 steps): 12 s on 4 vCPUs (AMD EPYC).", "r²SCAN relaxation (4 atoms, 3,328 k-points, 4 steps): 9 s on 16 vCPUs (AMD EPYC).", "r²SCAN single point with band energies (4 atoms, 686 k-points, bands at 312 k-points): 7 s on 4 vCPUs (AMD EPYC).", "r²SCAN single point with density of states (4 atoms, 2,662 k-points): 13 s on 4 vCPUs (AMD EPYC).", "r²SCAN+SOC single point with density of states (4 atoms, 2,662 k-points): 12 s on 16 vCPUs (AMD EPYC).", "Together these used 10 vCPU-minutes."]}}